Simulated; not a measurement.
{"formula": "SrTiO3", "space_group": "I4/mcm", "property": "large polarons", "method": {"name": "r²SCAN, by Fröhlich's model and Feynman's solution of it, from the band masses, the Born charges and the vibrations at Γ", "program": "dft", "known_error": "In our tests on six simple semiconductors and halides, the electrons' coupling lay within 20% of the value that follows from measurements in five (listed by Devreese, arXiv:cond-mat/0004497) and was half of it in CuCl (whose measured phonon we took from memory), and holes, edges of d or f bands and compounds of Pb, Bi or Po weren't tested."}, "notes": ["Masses are in electron masses, at the polar phonons' energy from each band edge, and α is the Fröhlich coupling. The model leaves out short-range forces, which can trap a carrier whatever its α.", "The remaining notes are on the crystal's structure and ground state.", "The gap in r²SCAN is typically 20 to 30% too narrow, by our tests."], "caution": "Some of these results are doubtful; see the notes after them.", "values": {"electron_frohlich_coupling": null, "electron_polaron_binding_meV": null, "electron_polaron_mass_m_e": null, "hole_frohlich_coupling": null, "hole_polaron_binding_meV": null, "hole_polaron_mass_m_e": null, "mean_longitudinal_polar_phonon_meV": null}, "structure": {"cell": {"a": 5.518, "c": 7.827}, "sites": [["Sr", "4b", 0, 0.5, 0.25], ["Ti", "4c", 0, 0, 0], ["O", "4a", 0, 0, 0.25], ["O", "8h", 0.2333, 0.7333, 0]], "relaxed_in": "r²SCAN", "starting_structure": "a calculated one from the Open Quantum Materials Database"}, "ground_state": {"method": "r²SCAN", "program": "dft", "energy_above_hull_meV_per_atom": 0, "magnetic_order": "none"}, "notes_on_the_results": {"notes": ["A vibration at Γ is imaginary, at 88i cm⁻¹, so the crystal would distort. That vibration's kinetic energy is 65% O and 32% Ti.", "ε∞ is 5.65. What follows is for the undistorted crystal, and leaves out any vibration that stays imaginary with the long wave's own field. By the others, 1/ε∞ − 1/ε₀, as a mean over directions, is 0.180, which is over 1/ε∞, as it can be only in an unstable crystal. The longitudinal polar modes that screen most lie between 58 and 95 meV. Of all this, only ε∞ counts as a value.", "Electrons, at Γ: the conductivity mass is 0.70, and α uses ⟨√m⟩² = 0.83, over 3 bands. Summed over the polar modes, α is 2.06, and with a mean phonon of 87 meV the length √(ħ/2mω) is 7.3 Å. The polaron is bound by 185 meV, and its mass is 1.1. The bands' mixing, which is left out, would make the polaron heavier. By direction and band, the masses run from about 0.43 to 6.9 or more, so one mass stands for them only roughly. None of these numbers for the electrons counts as a value, since the crystal would distort.", "Holes, at Γ: the conductivity mass is 1.8, and α uses ⟨√m⟩² = 2.0, over 2 bands. Summed over the polar modes, α is 3.19, and with a mean phonon of 87 meV the length √(ħ/2mω) is 4.7 Å. The polaron is bound by 290 meV, and its mass is 3.9. With the band's anisotropy, the coupling is taken to add to the polaron's mass as α = 3.55 would in a round band. The bands' mixing, which is left out, would make the polaron heavier. By direction and band, the masses run from about 0.85 to 18 or more, so one mass stands for them only roughly. So heavy a carrier, with so short a length, may really be a small polaron, which this model doesn't describe. None of these numbers for the holes counts as a value, since the crystal would distort.", "The remaining notes are on the crystal's structure and ground state.", "The crystal's relaxation began in space group Cmcm with 20 atoms in the primitive cell, and ended within 0.03 Å of the higher symmetry of space group I4/mcm."]}, "run_times": {"this_property": ["r²SCAN DFPT Γ-point phonons, permittivity and Born charges with their ground state (10 atoms, 5×5×5 k-mesh, further k-points of its own for the field's response): 17 s on 16 vCPUs (AMD EPYC).", "r²SCAN single point with band energies, 7 runs (10 atoms, 75 k-points): from 5 s (bands at 5 k-points) to 9 s (bands at 56 k-points) on 4 vCPUs (AMD EPYC), summing to 45 s.", "Together these used 7.5 vCPU-minutes."]}}